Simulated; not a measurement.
{"formula": "C3H11ClNOP", "space_group": "P-1", "property": "electric field gradients and quadrupole couplings", "method": {"name": "r²SCAN+rVV10", "program": "dft", "known_error": "In our tests on 74 crystals, 83 quadrupole couplings of various elements lay typically 10% from the measured ones, and within 25% four times in five, though small ones can be far off."}, "notes": ["The gradients are for atoms at rest. Vzz is the tensor's principal value of largest size. A coupling is the size of eQVzz/h, for the isotope's tabulated quadrupole moment Q (Stone, IAEA, INDC(NDS)-0833, 2021). A site's number counts its element's sites in the structure's order.", "Our tests had no ²H, and no ¹⁴N in a molecule. Where water or a CH₃, NH₃ or NH₄ group turns, a measured coupling is an average, and can be far smaller.", "The remaining notes are on the crystal's structure and ground state.", "In a crystal of molecules, the gap in r²SCAN+rVV10 was typically 35 to 45% narrower than by G₀W₀ in our tests."], "values": {"sites": {"C1": {"Vzz_1e21_V_per_m2": 0.5, "asymmetry": 0.3}, "C2": {"Vzz_1e21_V_per_m2": 0.4, "asymmetry": 0.38}, "C3": {"Vzz_1e21_V_per_m2": 3.55, "asymmetry": 0.17}, "H1": {"Vzz_1e21_V_per_m2": 2.56, "asymmetry": 0.07, "isotope": "2H", "quadrupole_coupling_size_MHz": 0.177, "highest_NQR_line_MHz": 0.136}, "H2": {"Vzz_1e21_V_per_m2": 2.72, "asymmetry": 0.01, "isotope": "2H", "quadrupole_coupling_size_MHz": 0.188, "highest_NQR_line_MHz": 0.141}, "H3": {"Vzz_1e21_V_per_m2": 2.73, "asymmetry": 0.02, "isotope": "2H", "quadrupole_coupling_size_MHz": 0.189, "highest_NQR_line_MHz": 0.142}, "H4": {"Vzz_1e21_V_per_m2": 2.1, "asymmetry": 0.06, "isotope": "2H", "quadrupole_coupling_size_MHz": 0.145, "highest_NQR_line_MHz": 0.111}, "H5": {"Vzz_1e21_V_per_m2": 2.74, "asymmetry": 0.01, "isotope": "2H", "quadrupole_coupling_size_MHz": 0.189, "highest_NQR_line_MHz": 0.143}, "H6": {"Vzz_1e21_V_per_m2": 2.8, "asymmetry": 0.0, "isotope": "2H", "quadrupole_coupling_size_MHz": 0.193, "highest_NQR_line_MHz": 0.145}, "H7": {"Vzz_1e21_V_per_m2": 2.77, "asymmetry": 0.01, "isotope": "2H", "quadrupole_coupling_size_MHz": 0.191, "highest_NQR_line_MHz": 0.144}, "H8": {"Vzz_1e21_V_per_m2": 2.73, "asymmetry": 0.01, "isotope": "2H", "quadrupole_coupling_size_MHz": 0.189, "highest_NQR_line_MHz": 0.142}, "H9": {"Vzz_1e21_V_per_m2": 2.47, "asymmetry": 0.05, "isotope": "2H", "quadrupole_coupling_size_MHz": 0.171, "highest_NQR_line_MHz": 0.13}, "H10": {"Vzz_1e21_V_per_m2": 2.52, "asymmetry": 0.08, "isotope": "2H", "quadrupole_coupling_size_MHz": 0.174, "highest_NQR_line_MHz": 0.134}, "H11": {"Vzz_1e21_V_per_m2": 2.56, "asymmetry": 0.1, "isotope": "2H", "quadrupole_coupling_size_MHz": 0.177, "highest_NQR_line_MHz": 0.137}, "P": {"Vzz_1e21_V_per_m2": 1.64, "asymmetry": 0.65}, "O": {"Vzz_1e21_V_per_m2": 8.87, "asymmetry": 0.07, "isotope": "17O", "quadrupole_coupling_size_MHz": 5.49, "highest_NQR_line_MHz": 1.65}, "N": {"Vzz_1e21_V_per_m2": 3.36, "asymmetry": 0.39, "isotope": "14N", "quadrupole_coupling_size_MHz": 1.66, "highest_NQR_line_MHz": 1.41}, "Cl": {"Vzz_1e21_V_per_m2": 2.53, "asymmetry": 0.37, "Vzz_axis": "at 29° to the line to its nearest atom, an H", "isotope": "35Cl", "quadrupole_coupling_size_MHz": 4.99, "highest_NQR_line_MHz": 2.55}}}, "structure": {"cell": {"a": 5.322, "b": 7.568, "c": 8.68, "alpha": 84, "beta": 87.79, "gamma": 88.38}, "sites": [["C", "2i", 0.1569, 0.2961, 0.1062], ["C", "2i", 0.1676, 0.5372, 0.6733], ["C", "2i", 0.2629, 0.8875, 0.7387], ["H", "2i", 0.0205, 0.1081, 0.7773], ["H", "2i", 0.0237, 0.3363, 0.0156], ["H", "2i", 0.0271, 0.435, 0.6721], ["H", "2i", 0.1616, 0.1204, 0.6004], ["H", "2i", 0.2529, 0.1727, 0.0801], ["H", "2i", 0.2683, 0.5556, 0.561], ["H", "2i", 0.295, 0.3994, 0.1103], ["H", "2i", 0.3018, 0.4951, 0.763], ["H", "2i", 0.333, 0.1492, 0.7565], ["H", "2i", 0.3281, 0.8547, 0.8566], ["H", "2i", 0.4199, 0.8659, 0.6573], ["P", "2i", 0.0071, 0.7403, 0.7101], ["O", "2i", 0.1632, 0.1856, 0.4161], ["N", "2i", 0.187, 0.0778, 0.718], ["Cl", "2i", 0.3298, 0.7738, 0.1592]], "relaxed_in": "r²SCAN+rVV10", "starting_structure": "a measured one from the Crystallography Open Database"}, "ground_state": {"method": "r²SCAN+rVV10", "program": "dft", "energy_above_hull_meV_per_atom": 55, "magnetic_order": "none"}, "notes_on_the_results": {"notes": ["By Löwdin's projections, Cl's p orbital along the axis of Vzz holds 1.85 electrons, and the two across it 1.93 each on average. These counts move charge from anions to cations, so they compare only between sites with like neighbours, and to about 0.03 electron. In our tests an imbalance of under 0.2 electron followed the gradient poorly."]}, "run_times": {"this_property": ["r²SCAN+rVV10 single point with electric field gradients (36 atoms, 120 k-points): 12 s on 16 vCPUs (AMD EPYC).", "r²SCAN+rVV10 single point (36 atoms, 120 k-points): 18 s on 16 vCPUs (AMD EPYC).", "Together these used 8.0 vCPU-minutes."]}}